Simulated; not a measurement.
{"series": "BHCl* → BCl* + H*, on the clean faces of conductors", "what_changes": "the face", "about": "These values are gathered from the members' own records, and the series may have further members that aren't given here. A pair of members is compared in the methods that have both. The methods disagree on it if two put it in opposite orders, each by more than any stated margin, and it's otherwise too close to tell if one is within that margin. Signs are counted likewise. A percentage is null where the mean size is within the margin. Agreement between methods doesn't show that they're right.", "quantities": [{"quantity": "the reaction's energy, in eV", "methods_and_checks": ["Plane-wave PAW DFT. rev-vdW-DF2 made the structures and vibrations, from starts that learned potentials proposed, and r²SCAN+rVV10, optB88-vdW and RPBE are single points on those structures. optB88-vdW is close kin to rev-vdW-DF2, so their agreement shows little, and RPBE has no dispersion, so it binds large fragments too weakly. A star marks what is adsorbed. Each fragment is alone in its cell on a clean face, where a film that grows is crowded and rough. Energies are electronic, with no zero-point energy unless they say so. Against 9 binding energies of H, O and small molecules on Ru, Rh and Ir, derived from measurements, the mean absolute error was 0.33 eV (29% of the mean size) in rev-vdW-DF2, 0.49 (43%) in r²SCAN+rVV10, 0.33 (29%) in optB88-vdW and 0.29 (25%) in RPBE. In rev-vdW-DF2, all of them were too strong. RPBE's error is mostly that of NH₃ and two alkanes, which it binds too weakly or not at all. In rev-vdW-DF2, 7 differences between them of over 0.2 eV (0.61 on average) were 25% off, and 100% had the right sign. So rev-vdW-DF2 missed our pass mark (0.2 eV and 25%, with differences under 50% off and 85% right in sign). Trends between faces are barely tested. No measured case had a halogen, a precursor or a large ligand, or was on Mo or a compound."], "members": [{"member": "Co(0001)", "rev-vdW-DF2": -0.24, "r²SCAN+rVV10": -0.21, "optB88-vdW": -0.24, "RPBE": -0.23}, {"member": "Cu(111)", "rev-vdW-DF2": -0.04, "r²SCAN+rVV10": -0.09, "optB88-vdW": -0.01, "RPBE": -0.07}, {"member": "Ir(111)", "rev-vdW-DF2": -1.0, "r²SCAN+rVV10": -1.1, "optB88-vdW": -0.96, "RPBE": -1.14}, {"member": "Mo(110)", "rev-vdW-DF2": -0.12, "r²SCAN+rVV10": -0.15, "optB88-vdW": -0.13, "RPBE": -0.21}, {"member": "Mo(321)", "rev-vdW-DF2": -0.61, "r²SCAN+rVV10": -0.73, "optB88-vdW": -0.6, "RPBE": -0.72}, {"member": "Ni(111)", "rev-vdW-DF2": -0.41, "r²SCAN+rVV10": -0.35, "optB88-vdW": -0.4, "RPBE": -0.37}, {"member": "Rh(100)", "rev-vdW-DF2": -0.92, "r²SCAN+rVV10": -0.99, "optB88-vdW": -0.84, "RPBE": -1.08}, {"member": "Rh(111)", "rev-vdW-DF2": -0.92, "r²SCAN+rVV10": -0.99, "optB88-vdW": -0.84, "RPBE": -1.02}, {"member": "Rh(211)", "rev-vdW-DF2": -0.46, "r²SCAN+rVV10": -0.47, "optB88-vdW": -0.46, "RPBE": -0.5}, {"member": "Ru(0001)", "rev-vdW-DF2": -0.24, "r²SCAN+rVV10": -0.19, "optB88-vdW": -0.26, "RPBE": -0.36}, {"member": "W(110)", "rev-vdW-DF2": -0.22, "r²SCAN+rVV10": -0.27, "optB88-vdW": -0.22, "RPBE": -0.31}], "agreement": {"margin": 0.05, "all methods but RPBE": {"on_each_member's_sign": {"agree": 10, "disagree": 0, "too_close_to_tell": 1}, "on_each_pair's_order": {"agree": 49, "disagree": 0, "too_close_to_tell": 6}}, "all methods": {"on_each_member's_sign": {"agree": 10, "disagree": 0, "too_close_to_tell": 1}, "on_each_pair's_order": {"agree": 47, "disagree": 0, "too_close_to_tell": 8}}, "r²SCAN+rVV10 against rev-vdW-DF2": {"on_each_member's_sign": {"agree": 10, "disagree": 0, "too_close_to_tell": 1}, "on_each_pair's_order": {"agree": 49, "disagree": 0, "too_close_to_tell": 6}, "mean_difference": -0.0327, "mean_absolute_difference_as_percent_of_the_mean_size": 12.4, "mean_absolute_difference_in_changes_between_members_as_percent_of_their_mean_size": 17.5}, "optB88-vdW against rev-vdW-DF2": {"on_each_member's_sign": {"agree": 10, "disagree": 0, "too_close_to_tell": 1}, "on_each_pair's_order": {"agree": 50, "disagree": 0, "too_close_to_tell": 5}, "mean_difference": 0.02, "mean_absolute_difference_as_percent_of_the_mean_size": 5.4, "mean_absolute_difference_in_changes_between_members_as_percent_of_their_mean_size": 9.5}, "RPBE against rev-vdW-DF2": {"on_each_member's_sign": {"agree": 10, "disagree": 0, "too_close_to_tell": 1}, "on_each_pair's_order": {"agree": 48, "disagree": 0, "too_close_to_tell": 7}, "mean_difference": -0.0755, "mean_absolute_difference_as_percent_of_the_mean_size": 18.0, "mean_absolute_difference_in_changes_between_members_as_percent_of_their_mean_size": 18.3}}}, {"quantity": "the barrier, as the rise from the reactants to the highest of them, the top and the products, in eV", "methods_and_checks": ["Plane-wave PAW DFT. rev-vdW-DF2 made the structures and vibrations, from starts that learned potentials proposed, and r²SCAN+rVV10, optB88-vdW and RPBE are single points on those structures. optB88-vdW is close kin to rev-vdW-DF2, so their agreement shows little, and RPBE has no dispersion, so it binds large fragments too weakly. A star marks what is adsorbed. Each fragment is alone in its cell on a clean face, where a film that grows is crowded and rough. Energies are electronic, with no zero-point energy unless they say so. Against 15 barriers of small molecules on Ru, Rh, Ir and NiAl, derived from measurements (three are those of functionals that match molecular beams, one of them RPBE), the mean absolute error was 0.41 eV (46% of the mean size) in rev-vdW-DF2, 0.50 (55%) in r²SCAN+rVV10, 0.35 (39%) in optB88-vdW and 0.16 (18%) in RPBE. On average rev-vdW-DF2 put the 7 from the gas 0.56 eV (77%) too low, the 5 splittings on the surface 0.29 eV (31%) too low and the 3 recombinations 0.28 eV (22%) too high. In rev-vdW-DF2, 29 differences between them of over 0.2 eV (0.87 on average) were 58% off, and 86% had the right sign. So rev-vdW-DF2 missed our pass mark (0.2 eV and 25%, with differences under 50% off and 85% right in sign). RPBE met it. Trends between faces are barely tested. No measured case had a halogen, a precursor or a large ligand, or was on Mo or a silicide."], "members": [{"member": "Co(0001)", "rev-vdW-DF2": 0.05, "r²SCAN+rVV10": 0.1, "optB88-vdW": 0.06, "RPBE": 0.07}, {"member": "Cu(111)", "rev-vdW-DF2": 0.36, "r²SCAN+rVV10": 0.34, "optB88-vdW": 0.4, "RPBE": 0.35}, {"member": "Ir(111)", "note": "The saddle's mode hardly changes the reacting B–H distance, so it's mainly another motion, such as a turn, a slide or an approach to the slab.", "rev-vdW-DF2": 0.13, "r²SCAN+rVV10": 0.11, "optB88-vdW": 0.16, "RPBE": 0.13}, {"member": "Mo(110)", "rev-vdW-DF2": 0.23, "r²SCAN+rVV10": 0.23, "optB88-vdW": 0.25, "RPBE": 0.14}, {"member": "Mo(321)", "r²SCAN+rVV10": 0.29, "optB88-vdW": 0.32, "RPBE": 0.28}, {"member": "Ni(111)", "rev-vdW-DF2": 0.06, "r²SCAN+rVV10": 0.07, "optB88-vdW": 0.07, "RPBE": 0.07}, {"member": "Rh(100)", "note": "The saddle's mode hardly changes the reacting B–H distance, so it's mainly another motion, such as a turn, a slide or an approach to the slab.", "rev-vdW-DF2": 0.16, "r²SCAN+rVV10": 0.16, "optB88-vdW": 0.19, "RPBE": 0.15}, {"member": "Rh(111)", "note": "The saddle's mode hardly changes the reacting B–H distance, so it's mainly another motion, such as a turn, a slide or an approach to the slab.", "rev-vdW-DF2": 0.03, "r²SCAN+rVV10": 0.02, "optB88-vdW": 0.05, "RPBE": 0.03}, {"member": "Rh(211)", "rev-vdW-DF2": 0.03, "r²SCAN+rVV10": 0.03, "optB88-vdW": 0.03, "RPBE": 0.01}, {"member": "Ru(0001)", "rev-vdW-DF2": 0.03, "r²SCAN+rVV10": 0.08, "optB88-vdW": 0.01, "RPBE": 0.0}, {"member": "W(110)", "rev-vdW-DF2": 0.21, "r²SCAN+rVV10": 0.21, "optB88-vdW": 0.23, "RPBE": 0.14}]}]}